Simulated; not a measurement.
{"formula": "MgCuGa2", "space_group": "Cmcm", "property": "Bader charges", "method": {"name": "r²SCAN, with Bader's analysis of the density", "program": "our DFT code", "known_error": "In our tests on over 100 crystals, our DFT code's and VASP's mean charges of an element differed by 0.01 e in the median, and by about 0.3 e at most, in perchlorates, where our DFT code's match a calculation with all the electrons."}, "notes": ["A Bader charge is not an oxidation state: in a salt it's usually smaller, and in an alloy it also counts how the atoms share the space.", "Our own script averages the atoms' charges, and gives any maximum of the density on a bond between two like atoms of a non-metal or metalloid to those atoms.", "Electrons between the atoms, as in an electride, count as an atom's unless the density has a maximum there."], "structure": {"cell": {"a": 4.058, "b": 9.305, "c": 6.741}, "sites": [["Mg", "4c", 0, 0.0727, 0.25], ["Cu", "4c", 0, 0.7866, 0.25], ["Ga", "8f", 0, 0.3635, 0.0544]], "relaxed_in": "r²SCAN", "starting_structure": "a calculated one from the Alexandria database"}, "values": {"mean_charges_e": {"Mg": 1.6, "Cu": -0.86, "Ga": -0.37}, "mean_basin_volumes_Å3": {"Mg": 6.4, "Cu": 17.8, "Ga": 19.7}}, "ground_state": {"method": "r²SCAN", "program": "our DFT code", "energy_above_hull_meV_per_atom": 0, "magnetic_order": "none"}, "run_times": {"this_property": ["Our DFT code, r²SCAN single point with Bader charges (8 atoms, 800 k-points): 31 s on 4 vCPUs (AMD EPYC)."]}}